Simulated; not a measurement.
{"formula": "Rb2Ni3InF12", "space_group": "R-3m", "property": "orbital make-up of the electronic states", "method": {"name": "r²SCAN+U (U = 2.4 eV on Ni), with Löwdin's projections of the states", "program": "our DFT code", "known_error": "In our tests on eleven compounds of Cr to Ni, VASP's U, which acts on other orbitals than our DFT code's, gave the d states 1 to 9 points more of the valence edge, in one made the lowest empty state another band's, and moved the d states' centre up by up to 0.4 eV and the anion's p down by up to 0.6 in the five where those were compared, while another choice of orbitals often changes a share by 10 to 60% of itself."}, "notes": ["Our DFT code projects the states on free atoms' orbitals, made orthogonal by Löwdin's method, and our own script averages over energy, so counts and shares are approximate.", "A shell's centre is the mean energy of the middle 80% of its filled states, over all its element's atoms, and its marks are the means around their 10% and 90% points. Its count includes its share of the bonds, so a formally empty shell has one too.", "What a shell has below the lowest energy that is counted, as in the 2s bands of N, O and F, is left out, so its count can be short.", "Energies are from the Fermi level, and states are counted down to −12 eV, or −17 for Rb 4p and In 5s. A shell may have gaps between its marks, so its centre is a mean and needn't be a level. Weight in a distant band can pull a mark far out, and the centre too.", "The U lowers the filled states of the shell that it acts on and raises the empty ones, so these figures depend on its size.", "Densities of states are of both spins, and are converged to about 5%, except beside narrow peaks and in dips. Those at the Fermi level are averaged over about 0.1 eV, so beside a steep edge they take in its tail.", "The empty d shell of Rb isn't projected on, though those of Ca, Sr and Ba are. So the other atoms' figures take in part of that weight, and can read up to about a fifth higher than they would beside one of those three.", "The rest of the states lies in shells that aren't named, such as most elements' outer s, or in no orbital, as between the atoms. Most metals' empty p shells aren't projected on, so their neighbours' counts and shares take in part of that weight.", "These states are calculated without spin–orbit coupling, which would split In 5p and Rb 4p.", "The remaining notes are on the crystal's structure and ground state.", "r²SCAN+U can choose the wrong magnetic order, or give one to a crystal that really has none."], "caution": "The crystal's structure or ground state is in some doubt; see the notes after the results.", "values": {"filled_shells": {"Rb 4p": {"electrons_per_atom": 6.0, "centre_eV": -8.76, "lower_mark_eV": -8.8, "upper_mark_eV": -8.7}, "Ni 3d": {"electrons_per_atom": 8.0, "centre_eV": -2.35, "lower_mark_eV": -5.2, "upper_mark_eV": -0.7}, "In 5s": {"electrons_per_atom": 0.4, "centre_eV": -5.77, "lower_mark_eV": -6.3, "upper_mark_eV": -3.7}, "In 5p": {"electrons_per_atom": 0.5, "centre_eV": -4.14, "lower_mark_eV": -5.7, "upper_mark_eV": -2.4}, "F 2p": {"electrons_per_atom": 5.7, "centre_eV": -3.22, "lower_mark_eV": -5.2, "upper_mark_eV": -1.5}}, "states_at_the_fermi_level_per_eV_per_atom": 0.024, "mean_states_per_eV_per_atom_in_ranges_from_the_fermi_level": {"−1.5 to 0 eV": 0.62, "−0.3 to 0 eV": 0.18, "0 to 0.3 eV": 0.06, "0 to 1.5 eV": 0.037}, "shares_at_the_fermi_level_percent": {"F 2p": 51, "Ni 3d": 47, "the rest": 2}, "states_at_the_fermi_level_per_eV_per_atom_of_its_element": {"Ni 3d": 0.067, "In 5s": 0.0, "In 5p": 0.0, "F 2p": 0.018}}, "structure": {"cell": {"a": 7.188, "c": 18.391}, "sites": [["Rb", "6c", 0, 0, 0.3868], ["Ni", "9d", 0.5, 0, 0.5], ["In", "3a", 0, 0, 0], ["F", "18h", 0.1305, 0.8695, 0.1814], ["F", "18h", 0.1424, 0.8576, 0.9412]], "relaxed_in": "r²SCAN+U (U = 2.4 eV on Ni)", "starting_structure": "a calculated one from the Alexandria database"}, "ground_state": {"method": "r²SCAN+U", "program": "our DFT code", "energy_above_hull_meV_per_atom": 18, "magnetic_order": "ferromagnetic", "kind_of_order_is_decided_in_this_method": false}, "notes_on_the_results": {"notes": ["Within 1.5 eV of the Fermi level the density of states, per eV and atom and averaged over about 0.1 eV, is highest (1.48) at −1.15 eV. It stays above half of that from −1.28 to −0.78 eV. Within 1.5 eV of the Fermi level it is lowest (0.000) at the upper end of that range.", "The remaining notes are on the crystal's structure and ground state.", "The magnetic order is undecided, since the lowest states are too close to rank with confidence.", "The electrons with a U may settle in several states, and this is the lowest that a search found in this cell.", "The crystal comes out as a metal with its U, which suits insulators: a U favours moments, and an order of charges or orbitals that would open a gap can be missed."]}, "run_times": {"this_property": ["Our DFT code, r²SCAN+U single point with density of states (18 atoms, 6×6×6 k-mesh, 11×11×11 k-mesh for the density of states, spin-polarised): 77 s on 16 vCPUs (Intel Xeon)."]}}